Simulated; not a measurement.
{"formula": "PdGeO4", "space_group": "C2/m", "property": "dielectric response", "method": {"name": "r²SCAN perturbation theory for the field, and r²SCAN+rVV10 finite displacements for the vibrations, at 0 K", "program": "dft", "known_error": "In our tests against measurements, in r²SCAN, electronic permittivities over 5, in transition metals' compounds, were typically 16% too high (12 crystals), and static ones under 20 in those compounds were 13% off (10, mostly measured at room temperature)."}, "notes": ["The indices and the reflectance, at normal incidence, hold well below the gap and above the vibrations, and the polarisability is by Clausius and Mossotti's relation. A single permittivity is a mean over directions, and the single index and the reflectance follow from the mean electronic permittivity. The principal indices are listed lowest first, and the birefringence is their spread.", "Tensors have x along a and y in the plane of a and b, and a Born tensor is that of the atom at its site's listed position, with a row for each direction of the field. An element's sites are numbered in the structure's order.", "The listed frequencies are harmonic, at Γ and transverse, with each degenerate set given once. Stability away from Γ wasn't calculated.", "The remaining notes are on the crystal's structure and ground state.", "In our tests on compounds of Rh, Ir, Pd, Pt or Au with oxygen or a halogen, the gap in r²SCAN+rVV10 was typically 30 to 50% narrower than HSE06's, which may itself be too wide."], "structure": {"cell": {"a": 8.943, "b": 2.937, "c": 5.132, "beta": 101}, "sites": [["Pd", "2a", 0, 0, 0], ["Ge", "2d", 0, 0.5, 0.5], ["O", "4i", 0.1097, 0, 0.3792], ["O", "4i", 0.3891, 0, 0.1441]], "relaxed_in": "r²SCAN+rVV10", "starting_structure": "a calculated one from the Alexandria database"}, "values": {"static_permittivity": 10.6, "electronic_permittivity": 5.92, "ionic_permittivity": 4.7, "refractive_index": 2.43, "principal_refractive_indices": [1.805, 2.663, 2.72], "birefringence": 0.915, "reflectance_below_the_gap": 0.174, "electronic_polarisability_Å3_per_formula_unit": 9.81, "static_permittivity_tensor": [[4.31, 0, -2.45], [0, 13.2, 0], [-2.45, 0, 14.3]], "electronic_permittivity_tensor": [[3.38, 0, -0.68], [0, 7.4, 0], [-0.68, 0, 6.97]], "born_charges_e": [{"site": "Pd", "mean": 2.87, "tensor": [[1.07, 0, -0.34], [0, 4.4, 0], [-0.48, 0, 3.13]]}, {"site": "Ge", "mean": 3.96, "tensor": [[1.95, 0, -1.08], [0, 4.29, 0], [-1.57, 0, 5.64]]}, {"site": "O1", "mean": -1.78, "tensor": [[-0.84, 0, 0.32], [0, -1.63, 0], [0.4, 0, -2.88]]}, {"site": "O2", "mean": -1.63, "tensor": [[-0.67, 0, 0.38], [0, -2.72, 0], [0.62, 0, -1.51]]}], "infrared_active_frequencies_cm-1": [184, 220, 355, 438, 486, 546, 571, 596, 635], "permittivity_that_each_adds": [0.05, 0.52, 0.48, 1.79, 0.74, 0.38, 0.67, 0.0, 0.07], "other_optical_frequencies_cm-1": [392, 465, 547, 560, 573, 607], "highest_polar_longitudinal_frequency_cm-1": 678}, "ground_state": {"method": "r²SCAN+rVV10", "program": "dft", "energy_above_hull_meV_per_atom": 95, "magnetic_order": "none"}, "notes_on_the_results": {"notes": ["Light that passes straight through the layers has indices of 2.663 and 2.720, which differ by 0.058.", "For a field straight across the layers the static permittivity is 3.75. Of the 4.70 that the ions add to the mean permittivity, 1.79 comes from the vibration at 438 cm⁻¹ (kinetic energy 79% O and 18% Ge), 0.74 from that at 486 cm⁻¹ (83% O and 10% Ge) and 0.67 from that at 571 cm⁻¹ (83% O and 17% Pd). The lowest vibration that adds 0.1 or more is at 220 cm⁻¹ (60% Ge and 32% Pd), and adds 0.52. The polar vibrations' mean frequency, weighted by what each adds and taken over inverse squares, is 390 cm⁻¹.", "The lowest optical vibration's kinetic energy is 53% Ge and 38% Pd, and the highest one's 81% O and 17% Pd.", "The structure's symmetry forbids piezoelectricity."]}, "run_times": {"this_property": ["r²SCAN+rVV10 finite-difference Γ-point phonons with their ground state (6 atoms, 240 k-points): 39 s on 16 vCPUs (Intel Xeon).", "r²SCAN DFPT permittivity and Born charges with their ground state (6 atoms, 240 k-points, further k-points of its own for the field's response): 8 s on 16 vCPUs (AMD EPYC).", "Together these used 13 vCPU-minutes."]}}